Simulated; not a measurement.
{"material": "amorphous SiO₂/largely crystalline HfO₂ with an oxide layer of 75% Ti and 25% Y", "family": "dipole layers between amorphous silica and largely crystalline hafnia", "design": {"dopant": "Ti", "codopant": "Y", "share": 25}, "added_cations_1e14_per_cm2": {"Ti": 5.44, "Y": 1.81}, "method": "Learned potentials made this structure. NEP89 quenched the two films, and PET-MAD relaxed them, and then, with every mass set to 25 u, melted the middle of the stack at 5000 K, held it at 3200 K for 4.5 ps, cooled it to 1400 K in 9 ps and then to 100 K, and relaxed it. r²SCAN at 500 eV (PAW, Γ point, dipole correction) then relaxed it for up to 12 steps, towards 0.12 eV/Å. Atoms tagged 0 stayed where the potentials put them, and those tagged 2 moved as one body. The undoped stacks' and crystalline oxides' values were calculated beforehand in the DFT code, with the same PAW files. A threshold shift is the vacuum step of a blank, which is the same stack with a layer of HfO₂, less this stack's.", "check_against_measurements": "This method missed its check: for six elements, differences between mean shifts were 0.32 V off, where 0.25 was allowed and predicting no change gives 0.44. That supports a large change's direction, and not its size. The other quantities are unchecked. Measured with Ti alone, in other stacks: about +0.25 V for 1 nm of its oxide (Maeng et al., Applied Physics Letters 96, 082905, 2010). Measured with Y alone, in other stacks: −0.14 V for 0.1 nm of its oxide, and −0.22 V for 0.7 nm (Zheng et al., IEEE Transactions on Electron Devices, 2022).", "limits": "There is no silicon channel, gate metal or fixed charge, and the layer was put at the interface by hand. The potentials have no explicit long-range electrostatics. PET-MAD's energies favour large dipoles more than r²SCAN's do, so it probably exaggerates differences between layers. The slab's free faces can set its gap. The melt's height is fixed by an assumed volume for each oxide, which the added thickness mostly repeats.", "note": "This is one small glass. Its step scatters from glass to glass by 0.6 to 1.2 V, depending on the layer, so only the mean of many is a prediction. A state's shares are as the DFT code divides it among the atoms, and another division would give other shares.", "zero_of_the_shifts": "The blank only adds HfO₂ to HfO₂, which should shift nothing, yet its vacuum step lies 0.26 ± 0.05 V from that of the stack with no layer, for an unknown cause. So the zero of these shifts is unsure by about that much, and those from the blank were mostly more negative than the measured ones. This layer's mean shift is negative from the blank and positive from the stack with no layer, so the calculation doesn't show which way it moves a threshold.", "threshold_shift_of_all_cells_V": {"mean": -0.105, "standard_error": 0.063, "cells": 127, "mean_from_the_stack_with_no_layer": 0.158}, "r2SCAN": {"vacuum_step_hafnia_less_silica_eV": -0.446, "slab_gap_eV": 2.976, "highest_filled_state_shares": {"O": 0.94, "Si": 0.0, "Hf": 0.06, "Ti": 0.0, "Y": 0.0}, "lowest_empty_state_shares": {"O": 0.22, "Si": 0.03, "Hf": 0.0, "Ti": 0.76, "Y": 0.0}, "threshold_shift_V": -0.849, "largest_force_left_eV_per_angstrom": 0.082, "dopants": {"Ti": {"effective_coordination_number": 4.35, "oxygen_bond_angstrom": 1.861, "share_of_its_oxygens_on_Si": 0.48, "share_of_its_oxygens_on_Hf": 0.35}, "Y": {"effective_coordination_number": 4.74, "oxygen_bond_angstrom": 2.231, "share_of_its_oxygens_on_Si": 0.22, "share_of_its_oxygens_on_Hf": 0.56}}, "Si_O_Si_bridges": 41, "oxygens_on_one_Si": 14, "O_O_bonds": 0}, "structure_from_the_learned_potentials": {"cell_angstrom": [10.5, 10.5, 29.0], "elements": "O O Si O O O O Si O O O Si O O O Si O Si Si O O O O O O O Si O Si Si O O O Si O O Si O Si O Si O O O O Si O O Si O Si O O O O Si O O Si O O Si Si O O Si Si O Si Si O O O O Hf O O O O O O O O O Hf Hf O Hf Hf O O Hf O Hf O O O Hf O Hf Hf O O O O O O Hf Hf O O O Hf Hf O O Hf O Hf O O Hf O O O Hf O O O O Hf Hf O Hf O O O Hf O O O O Hf Hf Ti O O Ti Ti Ti O O O O O Y Ti O O O O O O O Y Ti O", "tags": "10001001100001100100101100100110101011111001100111110011100001001111001122121112221222121112211211212121222122111212121122221221111222112111212111111111111111111111111", "positions_angstrom": [[6.257, 9.082, 9.877], [10.329, 9.98, 5.454], [3.38, 1.358, 6.157], [6.757, 5.049, 8.351], [0.951, 9.8, 9.909], [6.169, 8.656, 5.654], [4.841, 9.188, 7.836], [3.983, 6.504, 11.088], [7.237, 7.16, 16.302], [3.032, 5.545, 5.229], [8.821, 7.913, 5.53], [7.364, 7.682, 6.197], [7.902, 3.769, 6.382], [8.054, 7.318, 10.309], [3.668, 9.937, 10.106], [0.332, 0.782, 6.272], [10.494, 8.426, 7.562], [3.973, 2.15, 9.226], [10.331, 9.633, 8.651], [9.469, 2.91, 8.378], [9.166, 4.961, 10.079], [4.723, 3.605, 8.978], [5.136, 5.465, 10.631], [5.049, 1.49, 10.295], [10.488, 4.592, 6.674], [1.016, 7.548, 5.263], [10.114, 3.747, 9.6], [3.54, 8.05, 5.891], [9.413, 3.357, 6.817], [3.946, 6.211, 13.809], [1.095, 10.392, 17.886], [0.295, 0.471, 7.876], [10.39, 2.67, 10.743], [10.304, 8.426, 5.932], [2.468, 6.059, 11.406], [1.853, 0.997, 5.837], [2.216, 0.172, 10.445], [5.666, 10.301, 12.853], [4.905, 3.481, 13.837], [7.872, 9.621, 14.369], [10.281, 2.901, 12.344], [9.912, 2.078, 5.95], [6.963, 6.157, 5.894], [6.917, 3.719, 10.726], [0.959, 4.528, 9.141], [3.625, 4.202, 5.995], [1.872, 6.428, 7.394], [2.524, 0.243, 12.074], [7.64, 8.467, 9.276], [4.056, 7.516, 9.817], [5.921, 4.462, 9.657], [2.523, 1.729, 9.972], [3.558, 1.579, 7.764], [3.666, 2.724, 5.305], [6.385, 3.927, 13.368], [4.71, 8.91, 9.399], [4.537, 7.065, 12.539], [4.324, 0.111, 5.69], [2.386, 6.914, 5.911], [5.187, 4.408, 6.362], [7.48, 7.823, 7.797], [8.941, 6.221, 11.056], [4.714, 9.126, 6.235], [2.556, 3.998, 7.218], [0.386, 1.625, 13.057], [7.482, 4.073, 12.223], [6.298, 10.018, 14.345], [3.866, 4.637, 13.417], [6.7, 4.818, 6.74], [1.29, 4.928, 7.63], [10.304, 6.852, 11.595], [8.834, 9.582, 9.247], [6.373, 5.795, 23.707], [1.123, 8.549, 21.946], [2.904, 3.508, 18.466], [1.114, 5.821, 21.755], [3.02, 7.23, 19.792], [8.477, 10.151, 17.776], [1.148, 4.795, 18.111], [4.627, 8.551, 21.934], [4.625, 0.576, 21.75], [6.373, 0.545, 23.702], [9.55, 7.246, 19.289], [2.87, 5.796, 23.701], [9.875, 9.669, 22.244], [8.121, 1.832, 23.339], [2.793, 4.73, 20.121], [8.122, 7.081, 23.336], [1.137, 0.852, 19.737], [2.737, 0.654, 15.026], [10.12, 8.26, 16.173], [4.623, 1.834, 23.333], [4.621, 3.3, 21.944], [4.678, 0.752, 19.589], [6.468, 7.162, 19.67], [9.872, 8.234, 23.771], [4.172, 10.367, 17.733], [8.003, 0.712, 19.549], [6.37, 8.236, 23.758], [4.736, 6.202, 19.625], [4.622, 7.086, 23.328], [8.07, 4.698, 18.159], [6.37, 2.986, 23.768], [6.364, 4.648, 20.156], [1.118, 3.297, 21.943], [9.87, 5.792, 23.707], [8.129, 8.546, 21.946], [10.024, 8.844, 18.177], [9.868, 4.416, 22.236], [9.869, 2.984, 23.764], [6.343, 10.025, 20.052], [9.914, 4.749, 20.1], [8.043, 6.046, 19.7], [2.869, 4.417, 22.236], [9.954, 9.927, 20.029], [2.876, 8.236, 23.758], [2.985, 8.685, 18.239], [9.876, 0.544, 23.716], [9.781, 3.453, 18.417], [2.625, 2.548, 16.583], [2.87, 2.985, 23.764], [2.876, 9.668, 22.233], [8.128, 0.57, 21.758], [4.624, 5.821, 21.751], [2.539, 8.364, 16.226], [1.121, 1.832, 23.336], [2.877, 0.544, 23.7], [1.205, 7.742, 18.339], [1.089, 2.364, 18.423], [4.78, 2.236, 17.976], [6.36, 3.474, 18.516], [6.373, 4.417, 22.238], [8.119, 3.293, 21.944], [1.12, 7.083, 23.335], [6.372, 2.01, 19.899], [10.498, 6.538, 14.233], [8.12, 5.82, 21.755], [1.165, 6.118, 19.603], [10.07, 2.56, 16.517], [2.841, 9.945, 20.014], [1.118, 0.574, 21.755], [1.051, 9.035, 13.772], [6.379, 9.669, 22.233], [4.314, 1.333, 16.175], [1.365, 0.296, 13.891], [3.005, 1.988, 19.842], [0.573, 4.271, 12.7], [1.24, 7.853, 15.147], [1.036, 6.003, 12.703], [4.47, 0.78, 11.899], [6.23, 0.829, 15.338], [4.848, 6.257, 15.126], [8.036, 5.633, 12.304], [2.401, 6.637, 14.058], [4.63, 7.526, 17.855], [8.485, 0.957, 16.014], [1.096, 1.484, 16.632], [4.649, 4.728, 18.213], [8.688, 3.079, 12.663], [4.421, 2.2, 12.931], [9.654, 1.965, 19.787], [0.15, 0.459, 15.362], [7.855, 2.163, 17.85], [4.931, 3.092, 15.371], [8.648, 7.568, 14.762], [5.516, 7.513, 16.234], [5.361, 8.944, 15.106]]}, "structure_after_r2SCAN": {"cell_angstrom": [10.5, 10.5, 29.0], "elements": "O O Si O O O O Si O O O Si O O O Si O Si Si O O O O O O O Si O Si Si O O O Si O O Si O Si O Si O O O O Si O O Si O Si O O O O Si O O Si O O Si Si O O Si Si O Si Si O O O O Hf O O O O O O O O O Hf Hf O Hf Hf O O Hf O Hf O O O Hf O Hf Hf O O O O O O Hf Hf O O O Hf Hf O O Hf O Hf O O Hf O O O Hf O O O O Hf Hf O Hf O O O Hf O O O O Hf Hf Ti O O Ti Ti Ti O O O O O Y Ti O O O O O O O Y Ti O", "tags": "10001001100001100100101100100110101011111001100111110011100001001111001122121112221222121112211211212121222122111212121122221221111222112111212111111111111111111111111", "positions_angstrom": [[6.258, 9.066, 9.877], [10.329, 9.98, 5.454], [3.38, 1.358, 6.157], [6.757, 5.049, 8.351], [0.956, 9.786, 9.897], [6.169, 8.656, 5.654], [4.841, 9.188, 7.836], [3.971, 6.497, 11.061], [7.216, 7.196, 16.223], [3.032, 5.545, 5.229], [8.821, 7.913, 5.53], [7.364, 7.682, 6.197], [7.902, 3.769, 6.382], [8.056, 7.302, 10.289], [3.671, 9.913, 10.099], [0.332, 0.782, 6.272], [10.494, 8.426, 7.562], [4.002, 2.136, 9.222], [10.331, 9.633, 8.651], [9.469, 2.91, 8.378], [9.175, 4.955, 10.066], [4.723, 3.605, 8.978], [5.141, 5.46, 10.631], [5.104, 1.451, 10.231], [10.488, 4.592, 6.674], [1.016, 7.548, 5.263], [10.122, 3.743, 9.595], [3.54, 8.05, 5.891], [9.413, 3.357, 6.817], [3.935, 6.216, 13.76], [1.077, 10.477, 17.802], [0.295, 0.471, 7.876], [10.405, 2.655, 10.719], [10.304, 8.426, 5.932], [2.456, 6.055, 11.372], [1.853, 0.997, 5.837], [2.222, 0.145, 10.449], [5.674, 10.307, 12.777], [4.884, 3.483, 13.763], [7.853, 9.643, 14.311], [10.287, 2.887, 12.318], [9.912, 2.078, 5.95], [6.963, 6.157, 5.894], [6.927, 3.703, 10.696], [0.968, 4.521, 9.136], [3.625, 4.202, 5.995], [1.872, 6.428, 7.394], [2.53, 0.194, 12.066], [7.643, 8.462, 9.277], [4.06, 7.489, 9.771], [5.922, 4.46, 9.654], [2.571, 1.707, 9.998], [3.558, 1.579, 7.764], [3.666, 2.724, 5.305], [6.38, 3.905, 13.322], [4.716, 8.892, 9.394], [4.517, 7.09, 12.5], [4.324, 0.111, 5.69], [2.386, 6.914, 5.911], [5.187, 4.408, 6.362], [7.48, 7.823, 7.797], [8.944, 6.213, 11.043], [4.714, 9.126, 6.235], [2.556, 3.998, 7.218], [0.382, 1.599, 13.006], [7.487, 4.055, 12.193], [6.28, 10.032, 14.281], [3.866, 4.652, 13.328], [6.7, 4.818, 6.74], [1.29, 4.928, 7.63], [10.298, 6.856, 11.583], [8.832, 9.582, 9.241], [6.349, 5.91, 23.608], [1.099, 8.664, 21.848], [2.881, 3.599, 18.363], [1.091, 5.937, 21.657], [3.007, 7.318, 19.714], [8.458, 10.223, 17.687], [1.121, 4.888, 17.998], [4.603, 8.666, 21.836], [4.602, 0.691, 21.651], [6.349, 0.66, 23.604], [9.506, 7.341, 19.202], [2.847, 5.912, 23.602], [9.852, 9.784, 22.146], [8.097, 1.947, 23.241], [2.763, 4.822, 20.01], [8.098, 7.196, 23.238], [1.116, 0.952, 19.644], [2.727, 0.653, 14.959], [10.106, 8.275, 16.12], [4.599, 1.949, 23.235], [4.598, 3.415, 21.846], [4.66, 0.851, 19.501], [6.447, 7.254, 19.575], [9.849, 8.349, 23.673], [4.152, 10.43, 17.654], [7.977, 0.815, 19.45], [6.347, 8.352, 23.66], [4.722, 6.282, 19.527], [4.599, 7.201, 23.23], [8.048, 4.773, 18.06], [6.347, 3.101, 23.67], [6.335, 4.744, 20.047], [1.095, 3.412, 21.845], [9.846, 5.907, 23.608], [8.105, 8.661, 21.848], [10.004, 8.931, 18.114], [9.844, 4.531, 22.138], [9.846, 3.099, 23.666], [6.322, 10.132, 19.948], [9.897, 4.842, 19.993], [8.011, 6.129, 19.603], [2.845, 4.532, 22.138], [9.939, 10.025, 19.936], [2.852, 8.351, 23.659], [2.968, 8.756, 18.178], [9.852, 0.659, 23.617], [9.762, 3.545, 18.317], [2.599, 2.592, 16.486], [2.846, 3.1, 23.665], [2.852, 9.784, 22.134], [8.104, 0.685, 21.66], [4.6, 5.936, 21.653], [2.522, 8.393, 16.165], [1.097, 1.948, 23.237], [2.853, 0.66, 23.602], [1.181, 7.835, 18.288], [1.066, 2.46, 18.325], [4.761, 2.307, 17.878], [6.336, 3.557, 18.408], [6.349, 4.532, 22.14], [8.095, 3.408, 21.846], [1.096, 7.198, 23.237], [6.352, 2.12, 19.807], [10.485, 6.507, 14.212], [8.096, 5.935, 21.656], [1.138, 6.195, 19.51], [10.039, 2.627, 16.416], [2.817, 10.045, 19.924], [1.094, 0.689, 21.656], [1.005, 9.005, 13.724], [6.355, 9.784, 22.135], [4.286, 1.365, 16.11], [1.337, 0.27, 13.874], [2.984, 2.088, 19.737], [0.569, 4.259, 12.679], [1.223, 7.845, 15.116], [1.028, 5.998, 12.69], [4.468, 0.772, 11.841], [6.194, 0.85, 15.254], [4.832, 6.253, 15.076], [8.032, 5.615, 12.275], [2.389, 6.625, 14.025], [4.611, 7.598, 17.775], [8.453, 1.016, 15.944], [1.062, 1.557, 16.553], [4.623, 4.808, 18.104], [8.693, 3.062, 12.631], [4.392, 2.208, 12.853], [9.633, 2.063, 19.682], [0.116, 0.474, 15.313], [7.826, 2.231, 17.75], [4.897, 3.121, 15.3], [8.65, 7.598, 14.704], [5.494, 7.539, 16.163], [5.325, 8.958, 15.017]]}, "run_times": ["melt and quench of 2 cells with the learned potential PET-MAD, 64 runs (167 atoms): 3,027 to 7,310 s each on 4 vCPUs (AMD EPYC, Intel Xeon).", "r²SCAN relaxation, 128 runs (167 atoms): 113 to 884 s each on 16 vCPUs (AMD EPYC, Intel Xeon).", "HSE06 single point, 4 runs (167 atoms): 478 to 940 s each on 16 vCPUs (AMD EPYC, Intel Xeon)."]}